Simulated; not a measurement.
{"formula": "LaRhSn2", "space_group": "Cmcm", "property": "surface energy and work function", "of": {"face": "(0 1 0)", "termination": "Sn, with La at 1.28 Å beneath it as cut"}, "method": {"name": "r²SCAN on a slab", "program": "dft", "known_error": "In our r²SCAN tests, work functions were 0.2 eV too low on average and up to 0.7 (37 faces of 16 crystals), and five elements' mean surface energies within 21% of measurement; compounds' are untested."}, "notes": ["The surface stress is rough: in our test on one face of a metal, it went from 0.8 to 1.9 N/m with the mesh and the thickness.", "The cut breaks 18.9 La–Sn (3.73 Å) and 9.5 Sn–Sn (2.85 Å) bonds per nm², for the two new faces together.", "The slab is bare and stoichiometric. A learned potential (PET-OMat) chose its cut and starting positions, from which r²SCAN relaxed it. A reconstruction may have been missed, and no other thickness was tried.", "The values leave out spin–orbit coupling."], "structure": {"cell": {"a": 4.576, "b": 18.861, "c": 4.618}, "sites": [["La", "4c", 0, 0.112, 0.25], ["Rh", "4c", 0, 0.3205, 0.25], ["Sn", "4c", 0, 0.4556, 0.25], ["Sn", "4c", 0, 0.7492, 0.25]], "relaxed_in": "r²SCAN", "starting_structure": "a calculated one from the Materials Project", "slab": {"atoms": 16, "thickness_A": 18.9, "surface_cell": {"a": 4.58, "b": 4.62, "gamma": 90.0}}}, "values": {"surface_energy_J_per_m2": 1.1, "work_function_eV": 4.46, "tensile_surface_stress_averaged_over_directions_N_per_m": 0.3, "outer_atoms_move_out_from_slab_middle_A": {"Sn": -0.07}}, "ground_state": {"method": "r²SCAN", "program": "dft", "energy_above_hull_meV_per_atom": 0, "magnetic_order": "none"}, "run_times": {"this_property": ["The learned potential PET-OMat, first guess at the structure, which DFT may not use (8 atoms): 15 s on 4 vCPUs (AMD EPYC).", "The learned potential PET-OMat, screening and relaxations of candidate slabs, 3 runs (at most 112 atoms): from 77 s (1 face) to 4.5 min (14 faces) on 16 vCPUs, summing to 7.2 min.", "r²SCAN relaxation in a fixed cell, 3 runs (cell with vacuum): from 24 s (16 atoms, 64 k-points, 5 steps) to 6.2 min (48 atoms, 16 k-points, 8 steps) on 16 vCPUs (AMD EPYC), summing to 7.4 min.", "r²SCAN single point, 6 runs: from 22 s (8 atoms, 1,008 k-points) to 2.8 min (48 atoms, 36 k-points, cell with vacuum) on 16 vCPUs (AMD EPYC), summing to 5.5 min.", "Together these used 5.4 vCPU-hours.", "These runs were for 3 cuts of its faces together."]}}